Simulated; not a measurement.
{"formula": "Sc5Te", "space_group": "P4/mmm", "property": "magnetic ground state among collinear orders", "method": {"name": "r²SCAN", "program": "dft", "known_error": "On metals with no moment on V to Ni or in an f shell in our tests, it told rightly whether a magnet has a net moment or is an antiferromagnet in 4 of 7, gave moments to 7 of 18 that have no magnetic order, and made weak magnets' moments several times too large. Its competing phases and elements may have used one too. Put on one zero, their energies agreed within 0.13 meV per atom in nine of ten, but about one magnetic run in fifty ended in another state."}, "notes": ["The moments are spins alone, and a site's is that within a sphere whose radius is about 0.4 of its atom's shortest bond.", "A label such as Sc1 counts that element's sites, in the structure's order.", "The values with spin–orbit coupling rest on a further run, with no atom moved and the spins started along c. All the others leave it out.", "The polarisation is averaged over about 0.1 eV."], "caution": "Some of these results are doubtful; see the notes after them.", "structure": {"cell": {"a": 3.795, "c": 10.02}, "sites": [["Sc", "1a", 0, 0, 0], ["Sc", "2g", 0, 0, 0.3441], ["Sc", "2h", 0.5, 0.5, 0.1678], ["Te", "1d", 0.5, 0.5, 0.5]], "relaxed_in": "r²SCAN", "starting_structure": "a calculated one from the Alexandria database"}, "values": {"magnetic_order": "ferrimagnetic", "kind_of_order_is_decided_in_this_method": false, "net_moment_μB_per_formula_unit": 0.33, "magnetisation_T": 0.027, "site_moments_μB": {"Sc1": [0.06, -0.14], "Sc2": [0.22, 0.14], "Sc3": -0.05}, "spin_polarisation_at_fermi_level_percent": 4, "with_spin_orbit": {"sizes_of_spin_moments_μB": {"Sc": {"from": 0.02, "to": 0.26}}, "net_spin_moment_μB_per_formula_unit": 0.54}, "without_it_on_the_same_k_points": {"sizes_of_spin_moments_μB": {"Sc": {"from": 0.02, "to": 0.26}}, "net_spin_moment_μB_per_formula_unit": 0.54}, "list_of_orders": [{"order": "parallel spins on Sc2 with Sc1 opposed", "energy_meV_per_magnetic_atom": -1.1}, {"order": "the ground state's order (spins opposed in all of the Sc1–Sc2 pairs at 3.46 Å, none of the Sc2–Sc2 pairs at 3.79 Å and none at 6.92 Å)", "energy_meV_per_magnetic_atom": -0.1}, {"order": "parallel spins", "energy_meV_per_magnetic_atom": 0}]}, "ground_state": {"method": "r²SCAN", "program": "dft", "energy_above_hull_meV_per_atom": 87}, "notes_on_the_results": {"notes": ["By their coarse meshes of k-points, the list's energies can be several meV off.", "The magnetic order is undecided, since the lowest states are too close to rank with confidence. One of them has opposed spins and no net moment, and the values are for another. Spins are parallel out to 3.12 Å, and opposed in all of the Sc1–Sc2 pairs at 3.45 Å and in none of the Sc1–Sc1 pairs at 3.80 Å. The pairs that Te bridges at over 140° are Sc–Te–Sc at 6.21 Å (180°), all parallel. DFT often gives a metal weak moments that the real one lacks, so this one's may not be real.", "This is the lowest state found from 13 collinear starts. The list's distances and energies, per magnetic atom, are from rougher runs with fewer k-points, on the structure relaxed from parallel spins. The lowest of them is this state. The list leaves out further states, from +0.4 up. The atoms that count as magnetic here are half of the Sc.", "In its magnetic order, a distortion strains the crystal by up to 0.3% and shifts atoms by up to 0.07 Å, which is averaged out in the structure that is given. Before that averaging, half of Sc2 has 4 Te at 3.12 Å and half has 4 Te at 3.09 Å.", "Its states at the Fermi level have no value with spin–orbit coupling, since the ground state and the further runs with it and without it don't all have the same net moment, which may or may not be the coupling's doing."]}}